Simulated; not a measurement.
{"formula": "MnFeNiGa", "space_group": "F-43m", "property": "orbital make-up of the electronic states", "method": {"name": "r²SCAN, with Löwdin's projections of the states", "program": "our DFT code", "known_error": "In our tests on 61 crystals, our DFT code and VASP agreed within 0.05 eV on a centre and 1 point on a share nine times in ten, but another choice of orbitals often changes a share by 10 to 60% of itself, and typically moves a centre by 0.1 eV, or by 0.3 for an early metal's d and 0.7 for a metal's p."}, "notes": ["Our DFT code projects the states on free atoms' orbitals, made orthogonal by Löwdin's method, and our own script averages over energy, so counts and shares are approximate.", "A shell's centre is the mean energy of the middle 80% of its filled states, over all its element's atoms, and its marks are the means around their 10% and 90% points. Its count includes its share of the bonds, so a formally empty shell has one too.", "Energies are from the Fermi level, and states are counted down to −12 eV, or −17 for Ga 4s and Ga 4p. A shell may have gaps between its marks, so its centre is a mean and needn't be a level. Weight in a distant band can pull a mark far out, and the centre too.", "Densities of states are of both spins, and are converged to about 5%, except beside narrow peaks and in dips. Those at the Fermi level are averaged over about 0.1 eV, so beside a steep edge they take in its tail.", "The rest of the states lies in shells that aren't named, such as most elements' outer s, or in no orbital, as between the atoms. Most metals' empty p shells aren't projected on, so their neighbours' counts and shares take in part of that weight.", "The remaining notes are on the crystal's structure and ground state.", "r²SCAN puts the magnetic metals Cr, Fe and Co too low in energy beside many of their compounds, so one that has been made can seem unstable, most of all where that element is among its competing phases.", "r²SCAN can give a metal moments that are too large, or that the real one lacks, and can choose the wrong order."], "caution": "The crystal's structure or ground state is in some doubt; see the notes after the results.", "structure": {"cell": {"a": 5.796}, "sites": [["Mn", "4a", 0, 0, 0], ["Fe", "4c", 0.25, 0.25, 0.25], ["Ni", "4d", 0.75, 0.75, 0.75], ["Ga", "4b", 0.5, 0.5, 0.5]], "relaxed_in": "r²SCAN", "starting_structure": "a calculated one from the Open Quantum Materials Database"}, "values": {"filled_shells": {"Mn 3d": {"electrons_per_atom": 5.7, "centre_eV": -2.6, "lower_mark_eV": -4.6, "upper_mark_eV": -0.9}, "Fe 3d": {"electrons_per_atom": 6.9, "centre_eV": -2.11, "lower_mark_eV": -4.1, "upper_mark_eV": -0.5}, "Ni 3d": {"electrons_per_atom": 8.9, "centre_eV": -2.18, "lower_mark_eV": -3.7, "upper_mark_eV": -1.0}, "Ga 4s": {"electrons_per_atom": 1.3, "centre_eV": -7.59, "lower_mark_eV": -9.4, "upper_mark_eV": -3.3}, "Ga 4p": {"electrons_per_atom": 2.8, "centre_eV": -3.75, "lower_mark_eV": -6.3, "upper_mark_eV": -1.0}}, "states_at_the_fermi_level_per_eV_per_atom": 0.46, "mean_states_per_eV_per_atom_in_ranges_from_the_fermi_level": {"−1.5 to 0 eV": 1.14, "−0.3 to 0 eV": 0.52, "0 to 0.3 eV": 0.51, "0 to 1.5 eV": 0.5}, "shares_at_the_fermi_level_percent": {"Fe 3d": 39, "Mn 3d": 19, "Ni 3d": 18, "Ga 4p": 12, "Ga 4s": 1, "the rest": 10}, "states_at_the_fermi_level_per_eV_per_atom_of_its_element": {"Mn 3d": 0.35, "Fe 3d": 0.73, "Ni 3d": 0.33, "Ga 4s": 0.026, "Ga 4p": 0.22}}, "ground_state": {"method": "r²SCAN", "program": "our DFT code", "energy_above_hull_meV_per_atom": 109, "magnetic_order": "ferrimagnetic"}, "notes_on_the_results": {"notes": ["Within 1.5 eV of the Fermi level the density of states, per eV and atom and averaged over about 0.1 eV, is highest (2.28) at the lower end of that range. Within 1.5 eV of the Fermi level it is lowest (0.34) at +0.45 eV.", "The remaining notes are on the crystal's structure and ground state.", "In its magnetic order, a distortion shifts atoms by up to 0.07 Å, which is averaged out in the structure that is given."]}, "run_times": {"this_property": ["Our DFT code, r²SCAN single point with density of states (16 atoms, 6×6×6 k-mesh, 12×12×12 k-mesh for the density of states, spin-polarised): 94 s on 16 vCPUs (AMD EPYC)."]}}